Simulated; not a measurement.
{"formula": "Ca2Mn(AsO4)2·2H2O", "space_group": "P2_1/c", "property": "magnetic ground state among collinear orders", "method": {"name": "r²SCAN+U (U = 1.7 eV on Mn)", "program": "dft", "known_error": "On oxides and halides with a U in our tests, it told rightly whether a magnet has a net moment or is an antiferromagnet in 158 of 184, missed measured ordered moments by 0.3 μB on average, and gave an order to 10 of 11 that really have none. Its competing phases and elements may have used one too. Put on one zero, their energies agreed within 0.13 meV per atom in nine of ten, but about one magnetic run in fifty ended in another state."}, "notes": ["The moments are spins alone, and a site's is that within a sphere whose radius is about 0.4 of its atom's shortest bond.", "In our tests on oxides of divalent Mn or Ni, the gap in r²SCAN with a U was mostly too narrow, by up to 1.8 eV."], "caution": "Some of these results are doubtful; see the notes after them.", "structure": {"cell": {"a": 5.887, "b": 12.954, "c": 5.689, "beta": 108.2}, "sites": [["Ca", "4e", 0.4314, 0.1187, 0.7536], ["Mn", "2a", 0, 0, 0], ["H", "4e", 0.1067, 0.2111, 0.994], ["H", "4e", 0.3141, 0.1564, 0.1928], ["As", "4e", 0.2241, 0.622, 0.0746], ["O", "4e", 0.0492, 0.1731, 0.4988], ["O", "4e", 0.1963, 0.1435, 0.0283], ["O", "4e", 0.2461, 0.5357, 0.8563], ["O", "4e", 0.2905, 0.5559, 0.3468], ["O", "4e", 0.4446, 0.7075, 0.0801]], "relaxed_in": "r²SCAN+U (U = 1.7 eV on Mn)", "starting_structure": "a calculated one from the Materials Project"}, "values": {"magnetic_order": "antiferromagnetic", "kind_of_order_is_decided_in_this_method": true, "net_moment_μB_per_formula_unit": 0.0, "site_moments_μB": {"Mn": [4.25, -4.25]}, "list_of_orders": [{"order": "the ground state's order (spins opposed in all of the Mn–Mn pairs at 5.69 Å, none at 5.89 Å and half at 7.07 Å)", "energy_meV_per_magnetic_atom": -1.9}, {"order": "spins opposed in all of the Mn–Mn pairs at 5.69 Å, all at 5.89 Å and half at 7.07 Å", "energy_meV_per_magnetic_atom": -1.8}, {"order": "spins opposed in none of the Mn–Mn pairs at 5.69 Å, all at 5.89 Å and none at 7.07 Å", "energy_meV_per_magnetic_atom": 0.0}, {"order": "spins opposed in none of the Mn–Mn pairs at 5.69 Å, none at 5.89 Å and all at 7.07 Å", "energy_meV_per_magnetic_atom": 0.0}, {"order": "parallel spins", "energy_meV_per_magnetic_atom": 0}]}, "ground_state": {"method": "r²SCAN+U", "program": "dft", "energy_above_hull_meV_per_atom": 0}, "notes_on_the_results": {"notes": ["By their coarse meshes of k-points, the list's energies can be several meV off.", "Spins are opposed in all of the Mn–Mn pairs at 5.69 Å and in none at 5.89 Å. The spins form (001) layers 2.7 Å apart, two up and two down.", "This is the lowest state found from eight collinear starts. The list's distances and energies, per Mn, are from rougher runs with fewer k-points, on the structure relaxed from parallel spins. With the full k-points, and relaxed only where that promised a gain, this state lies 1.9 meV per Mn below parallel spins. Relaxing this order promised next to no gain, so its structure is the one to which the parallel start relaxed. The list leaves out further states, from 0.0 up."]}}